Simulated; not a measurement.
{"subject": "Diffusion of one Sn adatom at a close-packed step of Ir(100)", "series": ["Adatoms at a close-packed step of Ir(100), in which the adatom changes", "Sn adatoms at a close-packed step of metals' fcc (100) faces, in which the substrate's metal changes"], "substrate": "The cell has Ir₈₀ and one adatom, in 10.84 × 12.42 Å at 84°, and is 23.5 Å high. It was cut from the fcc crystal (a = 3.834 Å in r²SCAN+rVV10), with close-packed rows along x, and its lowest 40 atoms are held. The slab is the vicinal (9 1 1) face, whose straight steps have no kinks and lie only four or five rows apart. The clean slab was relaxed in each semilocal method, also from one random shake, which found nothing lower by over 0.02 eV. No other reconstruction was tried, whatever the real face does.", "method": {"r²SCAN+rVV10": "Plane-wave PAW in the DFT code, with a cutoff of 570 eV (the middle of a smooth one), 3 × 3 k-points centred on Γ, Gaussian smearing of 0.15 eV extrapolated to zero, and a dipole correction. Sites and saddles were run without spin, unless a test of each found a lower magnetic state. Each site and saddle is converged to 0.03 eV/Å on DFT's own forces, and each saddle's DFT curvature along its path is negative or nearly zero, unless a doubt says otherwise. Forces had an SCF tolerance of 1e-6 eV an atom, which is looser than the default. Each energy had the default, and the program's search for lower electronic states.", "PBEsol": "Converged in the same way at its own lattice constant (-0.1%), with a cutoff of 420 eV. Its points began at r²SCAN+rVV10's, and it had no search of its own for other sites or paths.", "RPBE": "Converged in the same way at its own lattice constant (+1.4%), with a cutoff of 420 eV. Its points began at r²SCAN+rVV10's, and it had no search of its own for other sites or paths.", "search": "The learned potential PET-MAD-S v1.6.0 and then PET-OMAD-S v1.0.0, corrected to this case's 31 r²SCAN+rVV10 points, proposed the structures. From 23 unlike places it found 4 sites and traced 6 paths between sites, and 1 exchange with one surface atom, of which DFT followed the lowest if it came within about 0.6 eV of the hops. Every energy here is DFT's, but which sites a saddle joins, and the stability of each point in other directions, rest on that corrected potential. An exchange that DFT didn't follow can still end far below the adatom's lowest site.", "left_out": "The energies have no zero-point or thermal part, and no spin–orbit coupling. The cell is neutral, and the surface has no defects but those named."}, "known_errors": ["Against 5 measured barriers along steps, r²SCAN+rVV10's median error is 35% (0.27 eV), and against 10 measured Ehrlich–Schwoebel barriers it is 0.15 eV (120% of their mean size), with 0.68 eV the worst. PBEsol's are 39% and 136%, and RPBE's 30% and 98%. Always guessing the median measured value would err by 18% and 0.05 eV (44%), so both miss our marks. It was noticed afterwards that one measured descent probably counts from a trap at the step's brink. Counted so, r²SCAN+rVV10's median error falls to 0.10 eV (85%), which still misses. Real steps have kinks, at which descent can be easier. On flat faces, mostly of metals, r²SCAN+rVV10's barriers have a median error of 26% against 87 measurements, which misses our mark of 20%.", "Against 26 measured adsorption energies of metal atoms, nearly all on metals, r²SCAN+rVV10's median error is 26% (0.53 eV; always guessing the measured median gives 15%), and it binds too strongly in 21. That misses our mark of 10%.", "A harder search from other starts, begun on another potential, was made for 7 random cases of this sort (1 slower one had not ended, and may do worse). It changed none of 27 barriers by over 0.03 eV, and 1 more had a value in only one of the searches. Rearranged structures are only met by chance, and it met one over 0.1 eV below the usual search's lowest in none of those cases.", "In 4 random cases at steps, one more layer with a finer k-mesh and more vacuum changed barriers by a mean of 0.02 eV (4% of their mean size) and at most 0.05 eV, and adsorption energies by a mean of 0.01 eV (1% or less of their mean size) and at most 0.01 eV. It changed one case's Ehrlich–Schwoebel barriers by more, from +0.09 to -0.06 eV by a hop, and from -0.07 to -0.16 by exchange. Wider terraces weren't tried. "], "meanings": "An adsorption energy is from the clean slab and the free atom, and is negative where the atom binds. The terrace's hop runs along the step, between the first and second rows behind the edge's own. A barrier for descending counts from the lowest site at the brink, or from the terrace's if the brink has none. An Ehrlich–Schwoebel barrier is the descent's saddle less that of the terrace's hop. In an exchange the adatom takes the place of an atom of the edge, and pushes it out to the step's foot. Exchange on the terrace and along the foot isn't covered, though on some (100) faces it is the terrace's easier move.", "energies_eV": {"barrier for hopping on the terrace": {"r²SCAN+rVV10": 0.763, "PBEsol": 0.765, "RPBE": 0.638}, "barrier for hopping along the step's foot": {"r²SCAN+rVV10": 0.572, "PBEsol": 0.549, "RPBE": 0.483}, "barrier for descending by a hop": {"r²SCAN+rVV10": 1.08, "PBEsol": 1.076, "RPBE": 0.899}, "Ehrlich–Schwoebel barrier, by a hop": {"r²SCAN+rVV10": 0.366, "PBEsol": 0.331, "RPBE": 0.279}, "energy at the step's foot, from the terrace": {"r²SCAN+rVV10": -0.169, "PBEsol": -0.183, "RPBE": -0.08}, "adsorption energy at the step's foot": {"r²SCAN+rVV10": -6.154, "PBEsol": -6.149, "RPBE": -5.036}}, "agreement_between_methods": ["The barrier for hopping along the step's foot spans 0.089 eV among these 3 methods, or 17% of their mean size.", "The adsorption energy at the step's foot spans 1.118 eV among these 3 methods, or 19% of their mean size.", "They agree on the sign of each energy that more than one of them gives."], "rates_per_second": {"about": "At 25, 100, 250 and 400 °C, for crossing one copy of that saddle from the site that its barrier counts from, by transition-state theory with no tunnelling or recrossing. Every method takes r²SCAN+rVV10's prefactors, which treat the adatom alone, on a held slab, as a quantum harmonic oscillator. The prefactors haven't been checked against measurements, and an error of 0.1 eV in a barrier changes a rate 49-fold at 25 °C and 5.6-fold at 400 °C.", "hopping on the terrace": {"prefactor": "2.7e12, 2.7e12, 2.7e12, 2.7e12 (from vibrations of 2.8, 2.8 and 4.3 THz at the site, and 2.6 and 5.1 THz across the saddle)", "r²SCAN+rVV10": "3.4e-1, 1.3e2, 1.2e5, 5.2e6", "PBEsol": "3.1e-1, 1.2e2, 1.1e5, 5.0e6", "RPBE": "4.4e1, 6.4e3, 1.9e6, 4.4e7", "fastest_over_slowest": "1.4e2, 52, 17, 8.9"}, "hopping along the step's foot": {"prefactor": "3.2e12, 3.2e12, 3.2e12, 3.2e12 (from vibrations of 2.5, 3.4 and 4.1 THz at the site, and 2.4 and 4.5 THz across the saddle)", "r²SCAN+rVV10": "6.9e2, 6.1e4, 9.9e6, 1.7e8", "PBEsol": "1.7e3, 1.2e5, 1.7e7, 2.5e8", "RPBE": "2.2e4, 9.7e5, 7.2e7, 7.8e8", "fastest_over_slowest": "32, 16, 7.2, 4.6"}, "descending by a hop": {"prefactor": "2.5e12, 2.5e12, 2.5e12, 2.5e12 (from vibrations of 2.8, 2.8 and 4.3 THz at the site, and 2.6 and 5.1 THz across the saddle)", "r²SCAN+rVV10": "1.4e-6, 6.6e-3, 1.0e2, 2.1e4", "PBEsol": "1.6e-6, 7.4e-3, 1.1e2, 2.2e4", "RPBE": "1.6e-3, 1.8e0, 5.5e3, 4.7e5", "fastest_over_slowest": "1.1e3, 2.8e2, 55, 23"}}, "sites_and_saddles_in_r²SCAN+rVV10": {"terrace site": {"nearest_neighbours_A": "2 Ir at 2.72, 2 Ir at 2.73", "distance_beyond_the_edge's_row_A": -4.03, "height_over_the_edge's_row_A": 2.02, "most_displaced_atom_of_the_slab": "Ir, by 0.05 Å", "adatom's_Bader_charge_e": 0.65, "adatom's_Hirshfeld_moment_muB": 0.0, "change_in_the_work_function_eV": -0.25, "atoms_around_the_adatom_A": "Sn 0.00 0.00 0.00; Ir 1.37 -1.07 -2.09; Ir -1.37 -1.07 -2.09; Ir -1.37 1.65 -1.69; Ir 1.37 1.65 -1.69; Ir 0.00 0.54 -3.71"}, "saddle on the terrace": {"energy_over_the_terrace_site_eV": 0.763, "nearest_neighbours_A": "2 Ir at 2.61", "distance_beyond_the_edge's_row_A": -4.01, "height_over_the_edge's_row_A": 2.31, "most_displaced_atom_of_the_slab": "Ir, by 0.04 Å", "adatom's_Bader_charge_e": 0.68, "adatom's_Hirshfeld_moment_muB": 0.0, "change_in_the_work_function_eV": -0.33, "adatom's_rough_share_of_the_motion_along_the_path": 0.99, "atoms_around_the_adatom_A": "Sn 0.00 0.00 0.00; Ir 0.00 -1.04 -2.40; Ir 0.00 1.69 -2.00; Ir 2.71 1.66 -2.01; Ir -2.71 1.66 -2.00; Ir 2.72 -1.02 -2.40; Ir -2.72 -1.01 -2.40"}, "site at the brink": {"energy_over_the_terrace_site_eV": 0.048, "nearest_neighbours_A": "1 Ir at 2.72, 1 Ir at 2.73, 1 Ir at 2.74, 1 Ir at 2.75", "distance_beyond_the_edge's_row_A": -1.3, "height_over_the_edge's_row_A": 1.99, "most_displaced_atom_of_the_slab": "Ir, by 0.04 Å", "adatom's_Bader_charge_e": 0.62, "adatom's_Hirshfeld_moment_muB": 0.0, "change_in_the_work_function_eV": -0.23, "atoms_around_the_adatom_A": "Sn 0.00 0.00 0.00; Ir -1.37 -1.09 -2.09; Ir 1.38 -1.09 -2.09; Ir -1.37 1.61 -1.75; Ir 1.37 1.61 -1.75; Ir 0.00 0.52 -3.73"}, "saddle of the descent by a hop": {"energy_over_the_terrace_site_eV": 1.129, "nearest_neighbours_A": "2 Ir at 2.59", "distance_beyond_the_edge's_row_A": 1.14, "height_over_the_edge's_row_A": 1.93, "most_displaced_atom_of_the_slab": "Ir, by 0.05 Å", "adatom's_Bader_charge_e": 0.65, "adatom's_Hirshfeld_moment_muB": 0.0, "change_in_the_work_function_eV": -0.37, "adatom's_rough_share_of_the_motion_along_the_path": 0.98, "atoms_around_the_adatom_A": "Sn 0.00 0.00 0.00; Ir -1.37 -0.81 -2.05; Ir 1.37 -0.81 -2.05; Ir 0.00 0.85 -3.54; Ir 0.00 -1.89 -4.03; Ir 1.36 -3.49 -2.44; Ir -1.36 -3.49 -2.44"}, "site at the step's foot": {"energy_over_the_terrace_site_eV": -0.169, "nearest_neighbours_A": "2 Ir at 2.76, 1 Ir at 2.78, 1 Ir at 2.79, 1 Ir at 2.80", "distance_beyond_the_edge's_row_A": 2.81, "height_over_the_edge's_row_A": 0.24, "most_displaced_atom_of_the_slab": "Ir, by 0.06 Å", "adatom's_Bader_charge_e": 0.69, "adatom's_Hirshfeld_moment_muB": 0.0, "change_in_the_work_function_eV": -0.17, "atoms_around_the_adatom_A": "Sn 0.00 0.00 0.00; Ir -1.37 1.58 -1.80; Ir 1.38 1.58 -1.80; Ir -1.39 -1.10 -2.15; Ir 1.40 -1.09 -2.15; Ir 0.00 -2.73 -0.62; Ir 0.00 0.54 -3.84; Ir -2.74 -2.76 -0.65; Ir 2.74 -2.76 -0.65"}, "saddle along the step's foot": {"energy_over_the_terrace_site_eV": 0.403, "nearest_neighbours_A": "1 Ir at 2.63, 1 Ir at 2.76, 2 Ir at 2.90", "distance_beyond_the_edge's_row_A": 2.54, "height_over_the_edge's_row_A": 0.54, "most_displaced_atom_of_the_slab": "Ir, by 0.14 Å", "adatom's_Bader_charge_e": 0.69, "adatom's_Hirshfeld_moment_muB": 0.0, "change_in_the_work_function_eV": -0.19, "adatom's_rough_share_of_the_motion_along_the_path": 0.99, "atoms_around_the_adatom_A": "Sn 0.00 0.00 0.00; Ir 0.00 -0.81 -2.51; Ir 0.00 1.87 -2.03; Ir 1.37 -2.39 -0.89; Ir -1.37 -2.39 -0.89; Ir 2.74 -0.76 -2.39; Ir -2.74 -0.76 -2.39; Ir 2.72 1.88 -2.09; Ir -2.73 1.88 -2.09"}}, "clean_surface": {"work_function_eV": {"r²SCAN+rVV10": 5.59, "PBEsol": 5.56, "RPBE": 5.28}}, "free_atom": {"moment_muB": {"r²SCAN+rVV10": 2.0, "PBEsol": 2.0, "RPBE": 2.0}, "has_fractional_occupations_in": ["PBEsol"]}, "run_times": ["r²SCAN+rVV10 relaxation of a bulk metal in the DFT code (1 atoms): 12 s on 8 vCPUs (AMD EPYC).", "r²SCAN+rVV10 relaxation of a clean slab (80 atoms): 917 s on 16 vCPUs (AMD EPYC).", "search for sites and paths on the learned potential PET-MAD-S v1.6.0 (81 atoms): 344 s on 8 vCPUs (Intel Xeon).", "r²SCAN+rVV10 single points that steer the search in the DFT code, 3 runs (81 atoms): 17 to 20 s each on one H100.", "search for sites and paths on the learned potential PET-OMAD-S v1.0.0, corrected to the DFT points so far, 2 runs (81 atoms): 230 to 272 s each on 8 vCPUs (AMD EPYC, Intel Xeon).", "r²SCAN+rVV10 points that settle a minimum, and its search for lower states, in the DFT code, 3 runs (81 atoms): 59 to 73 s each on one H100.", "r²SCAN+rVV10 points that settle a saddle, and its search for lower states, in the DFT code, 3 runs (81 atoms): 64 to 86 s each on one H100.", "r²SCAN+rVV10 single point of a clean slab, with the search for lower states, in the DFT code (80 atoms): 865 s on 16 vCPUs (AMD EPYC).", "r²SCAN+rVV10 states of a free atom in the DFT code (1 atoms): 113 s on 8 vCPUs (AMD EPYC).", "r²SCAN+rVV10 single points for the adatom's vibrations in the DFT code, 6 runs (81 atoms): 27 to 44 s each on one H100.", "PBEsol relaxation of a bulk metal in the DFT code (1 atoms): 8 s on 8 vCPUs (AMD EPYC).", "PBEsol relaxation of a clean slab, 2 runs (80 atoms): 46 to 311 s each on 16 vCPUs (AMD EPYC).", "PBEsol single point of a clean slab, with the search for lower states, in the DFT code (80 atoms): 323 s on 16 vCPUs (AMD EPYC).", "PBEsol states of a free atom in the DFT code (1 atoms): 70 s on 8 vCPUs (AMD EPYC).", "PBEsol points that settle a minimum, and its search for lower states, in the DFT code, 3 runs (81 atoms): 34 to 39 s each on one H100.", "PBEsol points that settle a saddle, and its search for lower states, in the DFT code, 3 runs (81 atoms): 31 to 42 s each on one H100.", "RPBE relaxation of a bulk metal in the DFT code (1 atoms): 9 s on 8 vCPUs (AMD EPYC).", "RPBE relaxation of a clean slab, 2 runs (80 atoms): 50 to 303 s each on 16 vCPUs (AMD EPYC).", "RPBE single point of a clean slab, with the search for lower states, in the DFT code (80 atoms): 371 s on 16 vCPUs (AMD EPYC).", "RPBE states of a free atom in the DFT code (1 atoms): 39 s on 8 vCPUs (AMD EPYC).", "RPBE points that settle a minimum, and its search for lower states, in the DFT code, 3 runs (81 atoms): 30 to 38 s each on one H100.", "RPBE points that settle a saddle, and its search for lower states, in the DFT code, 3 runs (81 atoms): 30 to 47 s each on one H100."]}